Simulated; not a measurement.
{"formula": "Mg3Sb2", "space_group": "P-3m1", "property": "relaxed structure and ground state", "method": {"name": "LDA", "program": "dft", "in_general": "The crystal is relaxed with density functional theory in a plane-wave PAW code, using LDA, the local density approximation, with spin. DFT starts from a learned potential's guess (PET-MAD or PET-OMat) where that lies near the starting structure, and from the starting structure too where the guess goes far. A few collinear magnetic orders are tried wherever a moment survives, and the relaxation keeps the starting symmetry unless such an order lowers it. All this is at 0 K, for perfectly ordered crystals, without zero-point energy, spin–orbit coupling, a Hubbard U or long-range dispersion forces.", "caveats": ["Its PAW files were made for PBE, and in tests two programs' LDA formation energies typically differed by 0.01 eV per atom, and by 0.02 in oxides."]}, "values": {"volume_Å3_per_atom": 24.94, "density_g_per_cm3": 4.21, "formation_energy_eV_per_atom": -0.406, "band_gap_eV": 0.1, "least_direct_gap_eV": 1.19, "magnetic_order": "none"}, "structure": {"cell": {"a": 4.5, "c": 7.11}, "sites": [["Mg", "1a", 0, 0, 0], ["Mg", "2d", "1/3", "2/3", 0.3674], ["Sb", "2d", "1/3", "2/3", 0.7755]], "relaxed_in": "LDA", "starting_structure": "a measured one from the Crystallography Open Database", "before_relaxation": {"space_group": "P-3m1", "cell": {"a": 4.573, "c": 7.229}, "sites": [["Mg", "1a", 0, 0, 0], ["Mg", "2d", "1/3", "2/3", 0.37], ["Sb", "2d", "1/3", "2/3", 0.765]]}}, "measured": ["Measured at an unlisted temperature: a = 4.573 Å and c = 7.229 Å (Zeitschrift für Physikalische Chemie, Abteilung B: Chemie der Elementarprozesse, Aufbau der Materie 21, 138, 1933; COD 1539534). Cells that old were often given in kX units, and so may be 0.2% too short. The relaxed volume is 4.8% smaller. In the measured cell, the relaxed fractional coordinates put every atom within 0.08 Å of its measured place."], "notes_on_the_results": {"notes": ["Relaxed Mg₃Sb₂: space group P-3m1, 5 atoms in the primitive cell, 24.94 Å³ per atom, 4.21 g/cm³", "Neighbours: Mg1 has 6 Sb at 3.05 Å [octahedron, angles 85 to 95°]. Mg2 has 4 Sb (3 at 2.79 and 1 at 2.90 Å) and 3 Mg at 3.21 Å. Sb has 7 Mg (3 at 2.79, 1 at 2.90 and 3 at 3.05 Å).", "Formation energy: −0.406 eV per atom, from hcp Mg (space group P6_3/mmc) and rhombohedral Sb (space group R-3m).", "Magnetism: no moments survive from a start with parallel spins.", "Band gap (LDA): 0.10 eV, indirect, from Γ to a point near k = (0.42, 0, 0.34). The least direct gap is 1.19 eV, at Γ. Here k is in the reciprocal axes of the conventional cell."]}, "run_times": {"this_calculation": ["LDA single point, 4 runs (5 atoms): from 1 s (144 k-points, light settings) to 5 s (100 k-points, spin-polarised) on 4 vCPUs, summing to 12 s.", "LDA relaxation (5 atoms, 196 k-points, 4 steps): 5 s on 4 vCPUs (AMD EPYC).", "LDA single point with band energies, 3 runs (5 atoms, 240 k-points): from 2 s (bands at 28 k-points) to 9 s (bands at 140 k-points) on 4 vCPUs, summing to 13 s.", "Together these used 2.0 vCPU-minutes."]}}